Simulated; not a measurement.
{"formula": "AcCrPoO6", "space_group": "P-31c", "property": "electric field gradients and quadrupole couplings", "method": {"name": "r²SCAN", "program": "dft", "known_error": "In our tests on 74 crystals, none a known magnet or with a U, 83 quadrupole couplings lay typically 10% from the measured ones, but small ones can be far off, and in four salts with nearly degenerate d orbitals Fe's Mössbauer splittings were mostly 1.6 to 3 times too large."}, "notes": ["The gradients are for atoms at rest. Vzz is the tensor's principal value of largest size. A coupling is the size of eQVzz/h, for the isotope's tabulated quadrupole moment Q (Stone, IAEA, INDC(NDS)-0833, 2021).", "Spin–orbit coupling is left out, which can move the gradients at and beside Po. In our tests it moved some heavy elements' by next to nothing, and Bi's in Bi₂Se₃ by over half.", "We haven't compared a gradient at Ac and Po with measurement, so the known error doesn't cover it.", "The gradients are those of the magnetic state, whose order, uneven filling of the orbitals or slight distortion can give a site a gradient or an asymmetry that the structure's symmetry forbids. Where it makes a site's atoms differ, the largest is given. An NQR line leaves out the hyperfine field of that order, which would split it.", "The remaining notes are on the crystal's structure and ground state.", "Nearly all the compounds of Po from which the hull is built are copies of like elements' compounds, so a missing competing phase is likelier than usual.", "r²SCAN can choose the wrong magnetic order, or give one to a crystal that really has none."], "caution": "The crystal's structure or ground state is in some doubt; see the notes after the results.", "values": {"sites": {"Cr": {"Vzz_1e21_V_per_m2": 0.71, "asymmetry": 0.6, "isotope": "53Cr", "quadrupole_coupling_size_MHz": 2.58, "highest_NQR_line_MHz": 1.36}, "Ac": {"Vzz_1e21_V_per_m2": -24.6, "asymmetry": 0.05}, "Po": {"Vzz_1e21_V_per_m2": 8.88, "asymmetry": 0.26}, "O": {"Vzz_1e21_V_per_m2": 9.7, "asymmetry": 0.57, "Vzz_axis": "towards a neighbouring Po", "isotope": "17O", "quadrupole_coupling_size_MHz": 6.01, "highest_NQR_line_MHz": 1.71}}}, "structure": {"cell": {"a": 5.327, "c": 10.792}, "sites": [["Cr", "2c", "1/3", "2/3", 0.25], ["Ac", "2b", 0, 0, 0], ["Po", "2d", "2/3", "1/3", 0.25], ["O", "12i", -0.0163, 0.3649, 0.6462]], "relaxed_in": "r²SCAN", "starting_structure": "a guess, made by putting other elements into another crystal's structure, with its cell estimated from like compounds, by learned potentials and a fit to DFT's volumes"}, "ground_state": {"method": "r²SCAN", "program": "dft", "energy_above_hull_meV_per_atom": 143, "magnetic_order": "antiferromagnetic"}, "notes_on_the_results": {"notes": ["By Löwdin's projections, O's p orbital along the axis of Vzz holds 1.48 electrons, and the two across it 1.74 each on average. These counts move charge from anions to cations, so they compare only between sites with like neighbours, and to about 0.03 electron. In our tests such counts followed large changes of a gradient, but not always those of about 10%.", "The remaining notes are on the crystal's structure and ground state.", "A non-collinear magnetic order, of which none was calculated, is likely to be lower.", "The ground state's band edges weren't searched for again with spin–orbit coupling, so its gap with that may be too wide.", "Without a U, the gap in r²SCAN of a compound with moments on an open d shell can be several times too narrow."]}, "run_times": {"this_property": ["r²SCAN single point with electric field gradients (36 atoms, 72 k-points, spin-polarised): 2.0 min on 16 vCPUs (Intel Xeon).", "r²SCAN single point (36 atoms, 72 k-points, spin-polarised): 1.8 min on 16 vCPUs (Intel Xeon).", "Together these used 60 vCPU-minutes."]}}